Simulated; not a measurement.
{"property": "core-level binding energies and their shifts (XPS)", "surface": "Ru(0001), with a quarter layer of O in hcp hollows (2×2)", "species": "InMe3 (trimethylindium), after a reaction on the surface. It is split into CH3In (bonded to the surface's Ru) and 2 × CH3 (bonded to the surface's Ru). Within the adsorbate 2 In–C bonds opened.", "structure_from": "r²SCAN+rVV10 in our DFT code relaxed it, after a search with a learned potential. That search was for the whole adsorbate and met this product on the way, so other products may lie lower, and the barrier to it wasn't calculated. In that functional it lies at -2.93 eV from the clean slab and the free adsorbate.", "series": ["Core levels of the products of the adsorption of the compounds MMe3 on Ru(0001), with a quarter layer of O in hcp hollows (2×2), changing the central atom M", "Core levels of the products of the adsorption of InMe3 on metals with adsorbed O, changing the metal, with its usual cover of O", "Core levels of the products of the adsorption of InMe3 on the metals, nitrides and oxides that meet in selective deposition, changing the surface", "Core levels of the products of the adsorption of InMe3 on Ru(0001), changing how the surface is ended"], "slab": "The slab was cut from the bulk crystal, with 4 atomic layers. The lowest 2 are held at the bulk's places. Here its cell has 64 Ru, 4 O, In, 3 C and 9 H in all, on 1.01 nm², which makes 0.99 of the added species per nm².", "definition": "A binding energy is the energy that takes one electron out of that atom's core shell, with the other electrons relaxed and the nuclei held, as in the main line of an X-ray photoelectron spectrum (XPS). It counts from the Fermi level. For a shift from a gas, the clean face's work function is added. A shift is this line less the other, so that a positive one is a higher binding energy. Its initial-state part is the change in the depth of the shell's Kohn–Sham level without a hole, and its final-state part is the rest, which is negative where the hole is better screened. Satellites, multiplets and vibrations are left out.", "method": "Plane-wave PAW DFT in VASP 6.6.1, in r²SCAN, RPBE and PBEsol, all on that one structure, with a cutoff of 450 eV, real-space projectors, Gaussian smearing of 0.15 eV, a shifted 3×3 mesh, and the Coulomb kernel cut off across the vacuum. The PAW files are Ru, O, In_d, C and H. Each energy is the difference of two self-consistent total energies, with and without the hole (ΔSCF). The hole is spherical and has no spin, and the rest of the core is frozen. The runs have no spin. The electron goes to the Fermi level. Our own classical correction, for a charge and its mirror image with the calculated dipole, takes out the repulsion of the hole's periodic images. Charges are Bader's, from critic2, and count the hole's own. They're only a rough guide to a shift, since a hole makes its atom's basin swell, and the border between two atoms of one element moves easily. So a species' gain of Bader electrons overstates what the hole draws from the slab, most of all where its atom is bonded to the surface. A bond here is a distance within about 0.4 Å of the sum of two covalent radii.", "scale": "The calculation gives only differences, so each functional is made to match one measured line of each element, which no shift depends on: In 3d5/2 at 443.9 eV from the Fermi level in indium (as given by the X-Ray Data Booklet); C 1s at 290.84 eV in CH4 gas (as given by Wang and Chong, 2025); Ru 3d5/2 at 280 eV from the Fermi level in ruthenium (as given by the X-Ray Data Booklet).", "known_errors": "Our lab check was on faces of metals, clean and with atoms or small molecules. r²SCAN missed 19 measured shifts of the substrate's own top atoms by 0.07 eV on average, or 20% of their mean size (RPBE by 0.06 eV and PBEsol by 0.06 eV), and by 0.1 at most, and had the right sign in 15 of the 15 of 0.2 eV or more. It missed 34 binding energies by 0.20 eV on average, or 0.05% (RPBE by 0.26 eV and PBEsol by 0.27 eV), and by 0.7 at most. In a change of those from one species or surface to another it missed by 0.29 eV, or 23% of the changes' mean size. That met our own marks. It had no case like this one, with such a species on this sort of substrate, so these values' errors may be larger. The scale of In is set in a metallic crystal, and carries over to other materials less well. On such scales r²SCAN's binding energies of gases were off from measurements by -0.1 to +0.1 eV for Sn, -1.2 to -0.3 eV for Ti, -1.1 to -0.3 eV for Cr, +0.3 to +0.4 eV for Fe and +0.2 to +0.9 eV for Co (at most 0.3%), and no other element was tested. A distance between such a line and another element's has that error too, and shifts between like compounds should be surer. On the molecules by which we chose the PAW files, r²SCAN's shifts differed on average from those of all-electron PySCF, whose whole core relaxes, by 0.04 eV for In (2%; 3 molecules; 0.08 eV in the final-state part alone), 0.05 eV for C (1%; 10 molecules; 0.03 eV in the final-state part alone) and 0.34 eV for Ru (5%; 3 molecules; 0.07 eV in the final-state part alone). In tests on Al, Cu or Ru, a line moved by 0.02 eV on average and 0.07 at most with the holes twice as far apart, at the same coverage (6 holes, in PBEsol); by 0.01 eV on average and 0.02 at most with a finer k-mesh (6 holes, in PBEsol); by 0.04 eV on average and 0.14 at most with a cutoff of 600 eV and exact projectors (6 holes, in r²SCAN). At the top of a tall species the holes' distance moved one by 0.11 eV. No thicker slab of a metal was tested. No shift of a surface species from a free molecule was checked against measurements, and such a one also has the error of the face's vacuum level. The lines are for this coverage, and include the field of the species in the other cells. In three PBEsol tests outside metals, a quarter of the coverage moved a line by 0.14 to 0.37 eV, or 14 to 27% of the species' change to the vacuum level. A line also depends on its structure: bonds 0.02 Å shorter moved one molecule's Hf 4f by 0.22 eV.", "substrate": {"about": "Its own lines are of a hole in a supercell of 96 atoms of the bulk crystal, at the slab's calculated lattice. The scales' crystals have lattices of their own, so even a pure metal's line can differ a little from the one that sets its scale.", "binding_energy_eV": {"Ru 3d5/2": {"r²SCAN": 279.99, "RPBE": 280.0, "PBEsol": 279.99}}, "clean_face's_work_function_eV": {"r²SCAN": 5.21, "RPBE": 5.02, "PBEsol": 5.3}, "work_function_with_the_species_in_r²SCAN_eV": 4.53}, "lines": [{"line": "In 3d5/2", "atom": "In1", "which_is": "In in CH3In, bonded to C, and to 3 Ru of the surface", "atoms_like_it_with_itself": 1, "bond_lengths_ang": {"C": [2.13], "surface Ru": [2.71, 2.71, 2.76]}, "height_over_the_clean_face's_outermost_heavy_atom_ang": 1.1, "binding_energy_eV": {"r²SCAN": 444.01, "RPBE": 444.02, "PBEsol": 444.0}, "shifts": [{"from": "free InMe3's In bonded to 3 C", "eV": {"r²SCAN": -1.28, "RPBE": -1.35, "PBEsol": -1.21}, "initial-state_part_in_r²SCAN_eV": 1.86, "final-state_part_in_r²SCAN_eV": -3.14}], "in_r²SCAN": {"bader_charge_without_and_with_the_hole_e": [0.89, 0.91], "species'_gain_of_bader_electrons_with_the_hole": 0.98, "correction_for_the_hole's_images_already_included_eV": 0.0}}, {"line": "C 1s", "atom": "C2", "which_is": "C in CH3, bonded to 3 H, and to Ru of the surface", "atoms_like_it_with_itself": 2, "bond_lengths_ang": {"H": [1.09, 1.1, 1.1], "surface Ru": [2.14]}, "height_over_the_clean_face's_outermost_heavy_atom_ang": 1.0, "binding_energy_eV": {"r²SCAN": 282.56, "RPBE": 282.67, "PBEsol": 282.7}, "shifts": [{"from": "free InMe3's C bonded to 3 H and In", "eV": {"r²SCAN": -1.58, "RPBE": -1.63, "PBEsol": -1.47}, "initial-state_part_in_r²SCAN_eV": 1.06, "final-state_part_in_r²SCAN_eV": -2.64}], "in_r²SCAN": {"bader_charge_without_and_with_the_hole_e": [-0.29, -1.15], "species'_gain_of_bader_electrons_with_the_hole": 0.73, "correction_for_the_hole's_images_already_included_eV": -0.01}}, {"line": "C 1s", "atom": "C3", "which_is": "C in CH3In, bonded to 3 H and In", "atoms_like_it_with_itself": 1, "bond_lengths_ang": {"H": [1.09, 1.09, 1.09], "In": [2.13]}, "height_over_the_clean_face's_outermost_heavy_atom_ang": 3.2, "binding_energy_eV": {"r²SCAN": 283.76, "RPBE": 283.84, "PBEsol": 283.86}, "shifts": [{"from": "free InMe3's C bonded to 3 H and In", "eV": {"r²SCAN": -0.38, "RPBE": -0.46, "PBEsol": -0.32}, "initial-state_part_in_r²SCAN_eV": 1.64, "final-state_part_in_r²SCAN_eV": -2.02}], "in_r²SCAN": {"bader_charge_without_and_with_the_hole_e": [-0.42, -1.19], "species'_gain_of_bader_electrons_with_the_hole": 0.82, "correction_for_the_hole's_images_already_included_eV": -0.17}}, {"line": "Ru 3d5/2", "atom": "Ru4", "which_is": "surface Ru bonded to O and 9 Ru, and to In of the species", "atoms_like_it_with_itself": 3, "bond_lengths_ang": {"O": [2.02], "Ru": "2.59 to 2.82", "species In": [2.76]}, "height_over_the_clean_face's_outermost_heavy_atom_ang": -1.2, "binding_energy_eV": {"r²SCAN": 279.89, "RPBE": 279.89, "PBEsol": 279.9}, "shifts": [{"from": "the substrate's own line", "eV": {"r²SCAN": -0.11, "RPBE": -0.11, "PBEsol": -0.09}, "initial-state_part_in_r²SCAN_eV": -0.04, "final-state_part_in_r²SCAN_eV": -0.07}], "in_r²SCAN": {"bader_charge_without_and_with_the_hole_e": [0.15, -0.15], "correction_for_the_hole's_images_already_included_eV": 0.0}}, {"line": "Ru 3d5/2", "atom": "Ru5", "which_is": "surface Ru bonded to 9 Ru, and to C of the species", "atoms_like_it_with_itself": 2, "bond_lengths_ang": {"Ru": "2.59 to 2.71", "species C": [2.14]}, "height_over_the_clean_face's_outermost_heavy_atom_ang": -1.2, "binding_energy_eV": {"r²SCAN": 279.63, "RPBE": 279.66, "PBEsol": 279.66}, "shifts": [{"from": "the substrate's own line", "eV": {"r²SCAN": -0.36, "RPBE": -0.34, "PBEsol": -0.33}, "initial-state_part_in_r²SCAN_eV": -0.32, "final-state_part_in_r²SCAN_eV": -0.04}], "in_r²SCAN": {"bader_charge_without_and_with_the_hole_e": [0.14, -0.2], "correction_for_the_hole's_images_already_included_eV": 0.0}}], "agreement_of_the_functionals": {"shifts_whose_sign_they_agree_on": 4, "shifts_whose_sign_they_disagree_on": 0, "other_shifts_within_0.1_eV_of_zero_in_one_or_more": 1, "their_mean_span": "0.10 eV, or 14% of the shifts' mean size"}, "clean_face's_top_atoms'_binding_energies_in_r²SCAN_eV": ["Ru bonded to O and 9 Ru, 1.1 Å deep: 280.10", "Ru bonded to 9 Ru, 1.2 Å deep: 279.49", "Ru bonded to 12 Ru, 3.2 Å deep: 280.20"], "structure": {"about": "In Å, with z along the outward normal. The atoms with lines are numbered, and the rest of the species and the slab's nearest atoms follow.", "cell_ang": [[10.788, 0.0, 0.0], [-5.394, 9.343, 0.0], [0.0, 0.0, 22.0]], "atoms": ["In1 0.00 0.00 0.00", "C2 -2.88 -1.58 -0.14", "C3 -0.06 0.03 2.13", "Ru4 -1.36 0.79 -2.26", "Ru5 -2.76 -1.52 -2.28", "C -0.07 3.28 -0.14", "H 0.83 2.80 0.25", "H -0.08 4.32 0.20", "H -0.96 2.79 0.25", "H -2.89 -0.56 0.25", "H -3.78 -2.09 0.20", "H -2.01 -2.12 0.25", "H -0.08 -0.99 2.50", "H 0.83 0.54 2.51", "H -0.95 0.56 2.45", "O -2.79 1.61 -1.10", "Ru -0.06 3.15 -2.28", "O -5.47 -3.07 -1.15", "O -0.06 -3.14 -1.09", "O -2.70 -7.72 -1.09", "Ru -1.40 -0.73 -4.36", "Ru -0.06 1.58 -4.36", "Ru -2.76 -3.09 -4.34", "Ru -4.12 -0.74 -4.34", "Ru -0.06 -1.49 -2.27", "Ru 1.26 0.80 -2.27", "Ru -2.76 1.59 -4.40", "Ru -4.02 -3.90 -2.26", "Ru -4.18 0.78 -2.26", "Ru -5.47 -1.42 -2.26", "Ru -1.48 -3.90 -2.26", "Ru -2.77 3.24 -2.26", "Ru -1.50 5.45 -2.26", "Ru -2.75 -6.10 -2.26"]}, "run_times": ["the ground state of a slab in VASP, in PBEsol and then RPBE and then r²SCAN (81 atoms): 1,255 s on 16 vCPUs (AMD EPYC).", "a core hole of a slab in VASP, in PBEsol and then RPBE and then r²SCAN, 5 runs (81 atoms): 1,200 to 2,418 s each on 16 vCPUs (AMD EPYC, Intel Xeon)."]}